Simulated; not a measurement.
{"formula": "Tl3LaEr2Te6", "space_group": "C2/m", "property": "band gap", "method": {"name": "HSE06, without phonons or spin–orbit coupling, but for the values that name the coupling", "program": "our DFT code", "known_error": "In our tests on six semiconductors with 4f electrons in the core, HSE06's gap was narrower than the measured one, mostly an edge of absorption, by 0.35 eV on average and by up to 0.6."}, "notes": ["Real 4f levels can lie within the gap, and absorb light below it.", "Coordinates of k are in the reciprocal axes of the conventional cell.", "The remaining notes are on the crystal's structure and ground state.", "Er is calculated as trivalent, with its 4f electrons held in the core, so their moment and levels are left out. Its PAW file is pslibrary's, regenerated with an added f projector that was set by agreement with VASP.", "The ground state's values with spin–orbit coupling are our DFT code's without it, plus the changes that VASP finds in r²SCAN, since our DFT code can't add it with our PAW files that hold 4f electrons in the core."], "caution": "The crystal's structure or ground state is in some doubt; see the notes after the results.", "structure": {"cell": {"a": 7.726, "b": 13.371, "c": 8.47, "beta": 107.69}, "sites": [["Tl", "2a", 0, 0, 0], ["Tl", "4g", 0, 0.3382, 0], ["La", "2d", 0, 0.5, 0.5], ["Er", "4h", 0, 0.1674, 0.5], ["Te", "4i", 0.2235, 0, 0.714], ["Te", "8j", 0.2468, 0.3262, 0.7185]], "relaxed_in": "r²SCAN+rVV10", "starting_structure": "a calculated one from the Alexandria database"}, "values": {"band_gap_eV": 1.09, "gap_type": "indirect", "valence_top_at": "zone-boundary point k = (0, 0, 0.5)", "conduction_bottom_at": "zone-boundary point k = (0.5, 0.5, −0.5)", "least_direct_gap_eV": 1.68, "least_direct_gap_at": "zone-boundary point k = (0, 0, 0.5)", "band_gap_with_spin_orbit_eV": 0.98, "least_direct_gap_with_spin_orbit_eV": 1.48}, "ground_state": {"method": "r²SCAN+rVV10", "program": "our DFT code", "energy_above_hull_meV_per_atom": 5, "band_gap_eV": 0.92, "band_gap_with_spin_orbit_eV": 0.8, "magnetic_order_without_4f_moments": "none"}, "notes_on_the_results": {"notes": ["The gap with spin–orbit coupling is HSE06's, less the 0.11 eV that the coupling takes from the gap in VASP's r²SCAN on this structure. That is only an estimate, and may be too wide, since VASP's band edges weren't searched for. The least direct gap with it is estimated in the same way. The coupling can't be added in our DFT code, since our PAW files with 4f electrons in the core are only scalar-relativistic.", "The remaining notes are on the crystal's structure and ground state.", "The ground state's band edges weren't searched for again with spin–orbit coupling, so its gap with that may be too wide."]}, "run_times": {"this_property": ["Our DFT code, HSE06 single point with band energies (12 atoms, 36 k-points, bands at 6 k-points): 4.2 min on 32 vCPUs (Intel Xeon)."]}}